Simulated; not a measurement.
{"property": "binding of a point defect to a dislocation", "host": "SiC", "host_structure": "4H", "dislocation": "basal 30° Shockley partial", "burgers_vector": "1/3⟨1-100⟩, 1.78 Å long", "line": "⟨11-20⟩", "glide_plane": "(0001)", "core": "C core", "form": "glide set, with its core atoms paired along the line", "defect": "interstitial B", "series": ["Interstitials at the basal 30° Shockley partial (C core) in 4H-SiC, by defect", "Interstitial B at the dislocations of 4H-SiC, by dislocation"], "definition": "The defect's energy in the perfect crystal less that at its best place found at the core, each over the same cell without it, so that a positive value means attraction. The defect is defined by the atoms added and removed, and may take any shape. The main value has the Fermi level at the middle of each method's own gap, and on each side the charge that HSE06 makes stable there, among those found. The cores' own bands keep their filling.", "cell": "A periodic cell of 896 atoms, 12.3 Å long along the line, has two straight dislocations of opposite sign, joined by a ribbon of single Shockley stacking fault. Each lies 17 Å from the nearest other, and the cell was strained to cancel its mean stress, except along the line. The two cores are chemically unlike. One dislocation takes the defect.", "method": "Plane-wave PAW DFT in our DFT code, at 0 K, with no vibrations or spin–orbit coupling. Every run has a cutoff of 330 eV (the middle of its fade, and below the program's default for many elements) and Gaussian smearing of 0.01 eV. r²SCAN relaxed the structures, at its own lattice. The values in HSE06 and a dielectric-dependent r²SCAN hybrid (15.1% exact exchange, which is 1/ε∞ in r²SCAN) are single points on those. Each supercell's energy follows our DFT code's search for lower electronic states, magnetic ones included. The reference is a perfect supercell of 896 atoms with the same length along the line. Forces are under 0.02 eV/Å, at the k-point (¼, ¼, ¼). Charged cells have Kumagai and Oba's correction, with r²SCAN's static permittivity (a mean of 10.0), and the two cells are aligned by the potential at the atoms farthest from the cores. A charge counts only where our own test finds its carriers bound to the defect, and not spread through the cell or along a core. A carrier that only a hybrid's own relaxation would trap is missed.", "search": "At the core the learned potential PET-MAD made 96 relaxations, from unlike hollows and other places and from random leaps. At each charge of the main search another learned potential relaxed 76 starts. In 128 more in all, the interstitial had changed places with a near atom. DFT relaxed 21 structures: the lowest of those, and at other charges its own lowest and some with a bond opened. The perfect crystal was searched likewise, with 31 in DFT.", "known_errors": "This kind of calculation missed its small check against measurements. In Si, r²SCAN binds neutral O 44% and neutral B 90% more strongly than measured, and neutral Au 53% more weakly, though measurements average over sites. A weaker check of sites, mostly against images of nitride alloys, passed with 9 of 10: in eight cases in GaN, AlN and diamond (four from one experiment) r²SCAN puts the solute on the observed side of the core, as its size alone would, and in GaN it picks the dislocation that gathers more Al, but not the one that gathers more Mg. Binding energies in other hosts, and the charge levels, are unchecked. In 15 repeats, a cell with 1.8 times the atoms changed r²SCAN's binding by 0.025 eV (3%) on average, and by up to 0.08 eV (20%) for a charged dopant in GaAs. In 5, a longer line changed it by 0.016 eV (1%) on average. In 29 random cases, two searches from different seeds, one twice as wide and neither with exchanges of atoms, gave main values within 0.05 eV in 25. For a vacancy and an interstitial in SiC they differed by 0.6 and 0.7 eV (19 and 66%). In 6 cases the energy at some charge differed by over 0.1 eV, so the other charges and the levels are less sure. On 67 bindings in 14 semiconductors, r²SCAN in VASP differed by 0.024 eV (2%) on average, and at most by 0.18 eV (43%), for Cu in InP. That leaves out five in which VASP ended in another spin state, and those in which it gave no value. In 58 tests of r²SCAN, PBEsol and RPBE on small cells, these settings gave forces within 0.5% of those at 600 eV with the default cores.", "charge": {"at_the_core": 1, "in_the_perfect_crystal": 1}, "binding_energy_eV": {"r²SCAN": 5.24, "HSE06": 5.13, "dielectric-dependent r²SCAN hybrid": 5.4}, "agreement": "All find attraction. They span 0.27 eV, or 5% of their mean size.", "by_charge": {"+3": {"r²SCAN at the core": "changes the other dislocation's bonds, probably by passing carriers to it", "r²SCAN in the perfect crystal": "4 C at 1.74–1.75 Å, 0.0 μB"}, "+2": {"r²SCAN at the core": "not calculated", "r²SCAN in the perfect crystal": "3 C at 1.67 Å, 1.0 μB"}, "+1": {"r²SCAN at the core": "2 C at 1.42–1.43 Å, 0.0 μB", "r²SCAN in the perfect crystal": "3 C at 1.74 Å, 0.0 μB", "binding_eV": {"r²SCAN": 5.24, "HSE06": 5.13}}, "0": {"r²SCAN at the core": "3 C at 1.54–1.78 Å, 1.0 μB", "r²SCAN in the perfect crystal": "1 C + 1 Si at 1.39–1.87 Å, 1.0 μB", "binding_eV": {"r²SCAN": 5.68}}, "−1": {"r²SCAN at the core": "2 C + 1 Si at 1.48–1.87 Å, 0.0 μB", "r²SCAN in the perfect crystal": "1 C + 1 Si at 1.45–1.88 Å, 0.0 μB", "binding_eV": {"r²SCAN": 6.23, "HSE06": 6.16}}, "−3": {"r²SCAN at the core": "leaves electrons in a band", "r²SCAN in the perfect crystal": "leaves electrons in a band"}}, "charge_levels": {"about": "Transitions between the charges that count, in eV above the perfect crystal's valence edge, so with no shallow, hydrogen-like ones. HSE06 has only the charges that r²SCAN makes stable in or near its gap, at the core or in the crystal. The core's are given only within the window in which the clean core stays neutral, as judged by the clean array's bands and by opening a bond to trap two carriers. Here it's narrowed by a deeper trap, which separate runs found by relaxing a guest's charged form without the guest.", "r²SCAN": {"crystal's_gap": 2.61, "in_the_perfect_crystal": {"+3/+2": 0.56, "+2/+1": 1.12, "+1/−1": 2.16}, "window": [0.44, 1.7], "at_the_core": {"+1/−1": 1.66}, "binding_eV_with_the_Fermi_level_at_the_window's_ends": [4.44, 5.31]}, "HSE06": {"crystal's_gap": 3.14, "in_the_perfect_crystal": {"+3/+2": 1.02, "+2/+1": 1.48, "+1/−1": 2.61}, "window": [0.46, 2.39], "at_the_core": {"+1/−1": 2.1}, "binding_eV_with_the_Fermi_level_at_the_window's_ends": [3.55, 5.72]}}, "by_place": {"about": "r²SCAN's binding at each unlike place that it relaxed, with the charge +1 there and in the perfect crystal.", "columns": ["x from the core's middle (Å)", "y", "the clean site's volume (% over the crystal's)", "nearest atoms", "binding (eV)"], "rows": [[0.0, -0.5, -1.6, "2 C at 1.42–1.43 Å", 5.24], [-0.6, -0.4, -0.9, "3 C at 1.49–1.74 Å", 5.24], [0.6, -0.5, -0.3, "3 C at 1.49–1.80 Å", 5.14], [1.3, -0.3, 1.6, "2 C at 1.40–1.42 Å", 4.88]]}, "structures_in_r²SCAN": {"about": "Of the main states. Atoms are given in Å from the guest, with z along the line, and at the core y normal to (0001). The crystal's nearest neighbours are 1.89 Å apart. An interstitial's clean site is the six nearest atoms of the clean cell. A Löwdin charge depends on its basis, and suits only a comparison of the two places.", "clean_core": {"period_ang": 6.16, "in_6.16_ang_of_line": {"rings_of_3_4_5_or_7_atoms": {"5": 3}, "atoms_without_their_four_usual_neighbours": {"C bonded to 1 C and 3 Si": 2}}, "shortest_and_longest_bonds_ang": {"Si–C": [1.81, 1.98], "C–C": [1.74, 1.74]}, "least_and_greatest_bond_angle_deg": [89, 128]}, "at_the_core": {"ang_from_the_core's_middle": 0.5, "side": "the extra half-plane's (compressed)", "clean_site's_Voronoi_volume_percent_over_the_crystal's": -1.6, "electron's_potential_energy_at_the_clean_site_over_the_far_atoms'_eV": -0.06, "nearest_atoms": "2 C at 1.42–1.43 Å", "host_atoms_that_moved_over_0.3_bonds": 1, "Lowdin_charge_e": 0.29, "moment_added_to_the_cell_muB": 0.0, "charge_correction_eV": 0.07, "atoms": ["B 0.00 0.00 0.00", "C -0.01 0.02 -1.42", "C 0.01 0.00 1.43", "Si 1.70 0.81 1.29", "Si -1.71 0.81 -1.30", "Si 0.00 -1.88 -1.54", "Si 0.01 -1.88 1.59", "C 2.55 0.15 -0.27", "C -2.55 0.16 0.28", "C 0.89 -2.44 0.00", "Si 1.63 0.79 -1.86", "Si -1.64 0.78 1.87", "C -1.42 2.64 -0.95", "C 1.40 2.66 0.95", "Si -2.62 -1.75 0.18", "Si 2.63 -1.75 -0.14", "C -1.76 -2.41 -1.39", "Si -0.45 3.24 0.68"]}, "in_the_perfect_crystal": {"nearest_atoms": "3 C at 1.74 Å", "host_atoms_that_moved_over_0.3_bonds": 0, "Lowdin_charge_e": -0.25, "moment_added_to_the_cell_muB": 0.0, "charge_correction_eV": 0.07, "atoms": ["B 0.00 0.00 0.00", "C 1.68 0.43 0.00", "C -0.84 0.44 1.46", "C -0.84 0.44 -1.46", "Si 0.94 1.15 -1.63", "Si 0.94 1.15 1.64", "Si -1.89 1.15 0.00", "Si -0.85 -1.50 -1.47", "Si -0.85 -1.50 1.47", "Si 1.70 -1.50 0.00", "C 0.91 -2.13 -1.58", "C 0.91 -2.13 1.58", "C -1.82 -2.13 0.00"]}}, "run_times": ["r²SCAN relaxation of the host alone in the dipole's cell, with a search for lower electronic states, in our DFT code (896 atoms): 552 s on 32 vCPUs (AMD EPYC).", "a search of a defect's sites and shapes, with the learned potential PET-MAD, 2 runs (896 atoms): 539 to 701 s each on 16 vCPUs (AMD EPYC).", "r²SCAN relaxation of the defect in the dipole's cell, with a search for lower electronic states, in our DFT code, 21 runs (897 atoms): 32 to 74 s each on one H100.", "relaxations with a learned potential, and not DFT, 17 runs (897 atoms): 14 to 48 s each on one shared H100.", "r²SCAN relaxation of the host after the guest has left, in the dipole's cell, with a search for lower electronic states, in our DFT code, 4 runs (896 atoms): 35 to 47 s each on one H100.", "HSE06 single point of the defect in the dipole's cell, with a search for lower electronic states, in our DFT code, 2 runs (897 atoms): 61 s each on one H100.", "HSE06 single point of the host alone in the dipole's cell, with a search for lower electronic states, in our DFT code (896 atoms): 57 s on one H200.", "r²SCAN relaxation of carriers that the clean core traps, in the dipole's cell, with a search for lower electronic states, in our DFT code, 2 runs (896 atoms): 652 to 792 s each on 32 vCPUs (AMD EPYC).", "HSE06 single point of carriers that the clean core traps, in the dipole's cell, with a search for lower electronic states, in our DFT code (896 atoms): 57 s on one H200.", "dielectric-dependent r²SCAN hybrid single point of the defect in the dipole's cell, with a search for lower electronic states, in our DFT code (897 atoms): 90 s on one H100.", "dielectric-dependent r²SCAN hybrid single point of the host alone in the dipole's cell, with a search for lower electronic states, in our DFT code (896 atoms): 78 s on one H200.", "r²SCAN relaxation of the host alone in the perfect supercell, with a search for lower electronic states, in our DFT code (896 atoms): 455 s on 32 vCPUs (AMD EPYC).", "r²SCAN relaxation of the defect in the perfect supercell, with a search for lower electronic states, in our DFT code, 31 runs (897 atoms): 32 to 83 s each on one H100.", "HSE06 single point of the defect in the perfect supercell, with a search for lower electronic states, in our DFT code, 4 runs (897 atoms): 61 to 62 s each on one H100.", "HSE06 single point of the host alone in the perfect supercell, with a search for lower electronic states, in our DFT code (896 atoms): 61 s on one H200.", "dielectric-dependent r²SCAN hybrid single point of the defect in the perfect supercell, with a search for lower electronic states, in our DFT code (897 atoms): 85 s on one H100.", "dielectric-dependent r²SCAN hybrid single point of the host alone in the perfect supercell, with a search for lower electronic states, in our DFT code (896 atoms): 88 s on one H100."]}